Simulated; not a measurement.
{"solid": "HfSi2", "about": "A crystal that was calculated as a possible film or rival in conductors' atomic layer deposition. It may be unstable, or no solid at these temperatures. It was relaxed from a database's structure, with no shaking. No other forms were searched, so this needn't be the lowest or the usual one.", "method": "Plane-wave PAW DFT, with no Hubbard U or spin–orbit coupling. rev-vdW-DF2 made the structures, and the other functionals are single points on those. Each energy had a search for lower electronic states, and is extrapolated to no smearing. optB88-vdW is close kin to rev-vdW-DF2, so their agreement shows little, and RPBE has no dispersion, which leaves layered and molecular crystals strained or unbound. Every functional's thermal terms come from rev-vdW-DF2's harmonic phonons (by phonopy), at a fixed volume, with no electronic, magnetic or configurational entropy. Melting, sublimation and other changes of phase are ignored.", "lab_check": "Against 26 measured enthalpies of formation of silicides and aluminides, the mean absolute error was 0.032 eV an atom (5.9% of the mean size) in rev-vdW-DF2, 0.046 (8.6%) in r²SCAN+rVV10, 0.049 (9.1%) in optB88-vdW and 0.026 (4.8%) in RPBE. In rev-vdW-DF2, 226 differences between them of over 0.1 eV an atom (0.29 on average) were 15% off, and 100% had the right sign. So rev-vdW-DF2 met our pass mark (0.07 eV an atom and 15%, with differences under 50% off and 85% right in sign). Other solids weren't checked.", "formation_in_eV_an_atom": {"from": "solid Hf and solid Si", "static_energy": {"rev-vdW-DF2": -0.553, "r²SCAN+rVV10": -0.589, "optB88-vdW": -0.473, "RPBE": -0.527}, "agreement_on_that": "The methods agree on the sign, and range over 0.12 eV an atom, or 22% of their mean.", "enthalpy_at_298_K": {"rev-vdW-DF2": -0.556, "r²SCAN+rVV10": -0.592, "optB88-vdW": -0.475, "RPBE": -0.53}, "free_energy_at_200_°C": {"rev-vdW-DF2": -0.546, "r²SCAN+rVV10": -0.582, "optB88-vdW": -0.465, "RPBE": -0.519}, "free_energy_at_300_°C": {"rev-vdW-DF2": -0.544, "r²SCAN+rVV10": -0.58, "optB88-vdW": -0.463, "RPBE": -0.518}, "free_energy_at_400_°C": {"rev-vdW-DF2": -0.542, "r²SCAN+rVV10": -0.578, "optB88-vdW": -0.462, "RPBE": -0.516}}, "in_rev-vdW-DF2": {"space_group": "Cmcm (63)", "volume_in_Å³_an_atom": 16.3, "shortest_distances_in_Å": {"Hf–Si": 2.695, "Si–Si": 2.419}, "structure": {"cell": {"a_Å": 3.652, "b_Å": 3.673, "c_Å": 7.518, "alpha": 75.86, "beta": 90.0, "gamma": 90.0}, "fractional_positions": "Hf 0.2500 0.8943 0.2113; Hf 0.7500 0.1057 0.7887; Si 0.2500 0.2503 0.4994; Si 0.7500 0.7497 0.5006; Si 0.7500 0.4456 0.1088; Si 0.2500 0.5544 0.8912"}, "phonons": {"atoms_in_the_supercell": 30, "highest_in_cm⁻¹_with_no_LO–TO_splitting": 432, "zero_point_energy_in_eV_an_atom": 0.044, "entropy_at_298_K_in_J/K_a_mole_of_formula_units": 77.1}}, "run_times": ["rev-vdW-DF2 relaxation of a crystal (6 atoms): 35 s on 16 vCPUs (Intel Xeon).", "rev-vdW-DF2 single point, with a search for lower electronic states (6 atoms): 29 s on 16 vCPUs (AMD EPYC).", "r²SCAN+rVV10 single point, with a search for lower electronic states (6 atoms): 36 s on 16 vCPUs (AMD EPYC).", "optB88-vdW single point, with a search for lower electronic states (6 atoms): 23 s on 16 vCPUs (AMD EPYC).", "RPBE single point, with a search for lower electronic states (6 atoms): 45 s on 16 vCPUs (Intel Xeon).", "rev-vdW-DF2 forces for phonopy's finite displacements, in the DFT code (30 atoms): 150 s on 16 vCPUs (Intel Xeon)."]}